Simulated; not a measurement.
{"material": "amorphous Mg₀.₉Ge₀.₁O₁.₁ on InGaAs₂", "family": "amorphous insulators on silicon, germanium and other cubic channels", "design": {"channel": "InGaAs2", "host": "Mg", "guest": "Ge", "share": 0.1, "nitrogen": 0}, "what": "one periodic stack of amorphous Mg₀.₉Ge₀.₁O₁.₁ and InGaAs₂(001), with two interfaces", "formula": "Ga24In24Mg76As40Ge8O104", "method": "A stack is periodic, with two abrupt interfaces on InGaAs₂(001), and has no native oxide, interlayer, hydrogen or fixed charge. Both of the channel's faces end in Ga and In. The insulator has just enough extra anions to take the electrons of the faces' cut bonds. The channel is an unstrained, ordered cell of eight atoms, and not a random alloy. The insulator was melted and quenched between the faces by the learned potential PET-MAD, with every mass set to 25 u, under restraints that keep the channel whole, its back bonds free of anions, the anions apart and the film unpolarised. Then r²SCAN relaxed it for up to about eight steps at one k-point, with the channel's inner planes held, and lined up the two sides by the potentials at their atoms. The insulator's edges are medians over 6 cells of the glass alone, which PET-MAD quenched and r²SCAN relaxed. They are from PBE0 with 1/ε∞ of exact exchange, in one snapshot of PET-MAD's zero-point and 300 K vibrations. The channel's edges are HSE06's at r²SCAN's lattice, with the valence edge raised as spin–orbit coupling raises r²SCAN's. The code is our DFT code, but for the channel's lattice and spin–orbit shift and the glass's ε∞, which are VASP's.", "check_against_measurements": {"summary": "This method failed its check, against internal photoemission from one group on 12 channels and photoemission from seven groups on silicon. Between channels, a change in the insulator's conduction edge over the channel's valence edge was 0.68 eV off (root mean square), where 0.5 was allowed and predicting no change gives 0.70. A change of insulator was 0.69 eV off for electrons, against 0.64, and 0.87 for holes, against 0.92. Without silica, both were about twice as far off as predicting no change. Against internal photoemission, the conduction edges of insulators other than silica lay 0.5 eV too low on silicon, on average, and 0.5 eV too high on germanium. Barriers for holes were 0.7 eV too high on average, and Al₂O₃'s and HfO₂'s on silicon 0.9 to 2.3 eV too high. Nine of the alloy channels weren't compared, SiGe among them. The channel's gap, which the barrier for electrons subtracts, is unchecked, as are the density, the permittivity and the bonds.", "properties": {}}, "caveats": ["The potential feels no long-range field, and it sets where the ions near the interface end up, and so the interface's dipole. Melting eight pairs again in r²SCAN moved their mean barriers by up to 0.7 eV, and the standard errors leave that out.", "A stack has a gap if r²SCAN gives it over 0.3 eV at its one k-point. The others are averaged in, and the mean is unsound if they are the majority.", "By our own rule, a cell is partly crystallised if its cations' strongest Bragg peak is over half a perfect crystal's. Glassy ones have 0.15 to 0.4 of it, and some lie between.", "The hybrid's gaps of these glasses can miss those of real films by about 2 eV either way. Silica's is 9.9 eV against a measured 8.9 (Afanas'ev and Stesmans, 2000)."], "this_stack": {"electron_barrier_ev": 2.311, "hole_barrier_ev": 2.91, "r2scan_gap_at_one_k_point_ev": 1.526}, "mean_of_all_stacks": {"electron_barrier_ev": 2.107, "hole_barrier_ev": 3.115, "percent_with_a_gap": 90.0}, "partly_crystallised": false, "strongest_bragg_peak_of_the_cations": 0.144, "mean_atom_of_the_channel_faces": {"bonds_to_insulator_anions": 2.125, "bonds_to_insulator_cations": 0.562, "bonds_along_the_face": 0.0, "share_with_under_four_bonds": 0.0}, "largest_force_left_ev_angstrom": 0.094, "quench_ps": 13.8, "structure_from_learned_potential": {"lattice_angstrom": [[11.782, 0.0, 0.0], [0.0, 11.782, 0.0], [0.0, 0.0, 33.299]], "sites_fractional": [["Ga", 0.9957, 0.0011, 0.4402], ["In", 0.26, 0.2716, 0.4319], ["Ga", 0.0121, 0.5171, 0.4406], ["In", 0.2223, 0.7271, 0.4492], ["Ga", 0.5287, 0.0284, 0.4458], ["In", 0.7355, 0.2537, 0.4466], ["Ga", 0.4852, 0.4872, 0.4352], ["In", 0.7928, 0.781, 0.4425], ["As", 0.1066, 0.3822, 0.3943], ["As", 0.3928, 0.1246, 0.3981], ["As", 0.1142, 0.8696, 0.3998], ["As", 0.382, 0.6381, 0.4007], ["As", 0.6173, 0.3731, 0.395], ["As", 0.8845, 0.1396, 0.4006], ["As", 0.6206, 0.8791, 0.4032], ["As", 0.8951, 0.6368, 0.3958], ["Ga", 0.9975, 0.2514, 0.3526], ["In", 0.2509, 0.9975, 0.3549], ["Ga", 0.0051, 0.7548, 0.3512], ["In", 0.2543, 0.5072, 0.3541], ["Ga", 0.5018, 0.2504, 0.3518], ["In", 0.7521, 0.0051, 0.3559], ["Ga", 0.5027, 0.7561, 0.3556], ["In", 0.7547, 0.5047, 0.3538], ["As", 0.1151, 0.125, 0.3096], ["As", 0.385, 0.375, 0.3096], ["As", 0.1151, 0.625, 0.3096], ["As", 0.385, 0.875, 0.3096], ["As", 0.6151, 0.125, 0.3096], ["As", 0.885, 0.375, 0.3096], ["As", 0.6151, 0.625, 0.3096], ["As", 0.885, 0.875, 0.3096], ["Ga", 0.0, 0.0, 0.2654], ["In", 0.25, 0.25, 0.2654], ["Ga", 0.0, 0.5, 0.2654], ["In", 0.25, 0.75, 0.2654], ["Ga", 0.5, 0.0, 0.2654], ["In", 0.75, 0.25, 0.2654], ["Ga", 0.5, 0.5, 0.2654], ["In", 0.75, 0.75, 0.2654], ["As", 0.1151, 0.375, 0.2211], ["As", 0.385, 0.125, 0.2211], ["As", 0.1151, 0.875, 0.2211], ["As", 0.385, 0.625, 0.2211], ["As", 0.6151, 0.375, 0.2211], ["As", 0.885, 0.125, 0.2211], ["As", 0.6151, 0.875, 0.2211], ["As", 0.885, 0.625, 0.2211], ["Ga", 0.0, 0.25, 0.1769], ["In", 0.25, 0.0, 0.1769], ["Ga", 0.0, 0.75, 0.1769], ["In", 0.25, 0.5, 0.1769], ["Ga", 0.5, 0.25, 0.1769], ["In", 0.75, 0.0, 0.1769], ["Ga", 0.5, 0.75, 0.1769], ["In", 0.75, 0.5, 0.1769], ["As", 0.1151, 0.125, 0.1327], ["As", 0.385, 0.375, 0.1327], ["As", 0.1151, 0.625, 0.1327], ["As", 0.385, 0.875, 0.1327], ["As", 0.6151, 0.125, 0.1327], ["As", 0.885, 0.375, 0.1327], ["As", 0.6151, 0.625, 0.1327], ["As", 0.885, 0.875, 0.1327], ["Ga", 0.0023, 0.9922, 0.0883], ["In", 0.251, 0.2535, 0.087], ["Ga", 0.0017, 0.4974, 0.0859], ["In", 0.2537, 0.745, 0.0884], ["Ga", 0.5006, 0.9999, 0.0883], ["In", 0.7586, 0.2419, 0.0884], ["Ga", 0.495, 0.5002, 0.0898], ["In", 0.7548, 0.7516, 0.0865], ["As", 0.1167, 0.3756, 0.0393], ["As", 0.3966, 0.1328, 0.0442], ["As", 0.125, 0.8749, 0.0442], ["As", 0.3688, 0.6037, 0.0443], ["As", 0.6252, 0.3819, 0.0485], ["As", 0.8827, 0.1073, 0.0417], ["As", 0.6127, 0.8721, 0.0417], ["As", 0.8929, 0.6309, 0.0377], ["Ga", 0.0143, 0.2234, 0.0009], ["In", 0.2512, 0.0154, 0.0004], ["Ga", 0.0272, 0.7491, 0.994], ["In", 0.2335, 0.5016, 0.9841], ["Ga", 0.5265, 0.2621, 0.0011], ["In", 0.7182, 0.0187, 0.9937], ["Ga", 0.4968, 0.7225, 0.0061], ["In", 0.7196, 0.5336, 0.0025], ["Mg", 0.3745, 0.3729, 0.7857], ["O", 0.1379, 0.5795, 0.4701], ["O", 0.5323, 0.6002, 0.8878], ["Mg", 0.4232, 0.8665, 0.5222], ["Mg", 0.6905, 0.9834, 0.5802], ["Mg", 0.268, 0.0217, 0.7791], ["Mg", 0.473, 0.611, 0.83], ["O", 0.7703, 0.7542, 0.5775], ["O", 0.7272, 0.8394, 0.8698], ["Mg", 0.9545, 0.8796, 0.5565], ["O", 0.5778, 0.6097, 0.9772], ["Mg", 0.7374, 0.7717, 0.6411], ["O", 0.9189, 0.499, 0.4838], ["Mg", 0.0116, 0.5999, 0.5209], ["Mg", 0.7697, 0.0096, 0.5018], ["Mg", 0.0238, 0.9839, 0.7889], ["O", 0.7015, 0.3131, 0.8154], ["O", 0.3848, 0.1918, 0.8017], ["O", 0.4898, 0.4912, 0.7892], ["O", 0.0895, 0.5831, 0.7998], ["Mg", 0.7913, 0.9272, 0.8132], ["Mg", 0.9744, 0.2063, 0.7746], ["Mg", 0.8259, 0.4115, 0.6279], ["O", 0.2158, 0.5543, 0.6229], ["Mg", 0.3222, 0.4058, 0.6802], ["O", 0.6413, 0.17, 0.9707], ["O", 0.4211, 0.3634, 0.6314], ["Mg", 0.4895, 0.7839, 0.6844], ["Ge", 0.8054, 0.5171, 0.9106], ["Mg", 0.9574, 0.6162, 0.6906], ["O", 0.9126, 0.8827, 0.6607], ["O", 0.4327, 0.016, 0.4908], ["Mg", 0.5672, 0.5889, 0.6331], ["Mg", 0.2522, 0.0079, 0.5942], ["O", 0.2635, 0.56, 0.7055], ["Mg", 0.5468, 0.0988, 0.5293], ["O", 0.2592, 0.1748, 0.8798], ["Ge", 0.872, 0.4108, 0.7542], ["O", 0.0396, 0.7544, 0.5332], ["O", 0.5736, 0.7545, 0.6362], ["O", 0.947, 0.4778, 0.9112], ["Mg", 0.1429, 0.5168, 0.75], ["O", 0.9901, 0.7159, 0.7375], ["O", 0.1727, 0.9454, 0.8262], ["Mg", 0.4508, 0.3681, 0.5057], ["Ge", 0.7755, 0.6036, 0.5774], ["Mg", 0.0985, 0.4128, 0.8244], ["O", 0.8773, 0.0916, 0.8059], ["Mg", 0.7332, 0.2218, 0.6943], ["O", 0.3348, 0.7026, 0.8158], ["O", 0.1183, 0.1264, 0.9736], ["O", 0.8226, 0.3117, 0.5802], ["Mg", 0.3788, 0.9253, 0.9327], ["O", 0.0053, 0.9486, 0.7326], ["Mg", 0.7338, 0.5189, 0.4908], ["O", 0.6773, 0.5227, 0.5488], ["O", 0.4987, 0.7176, 0.7383], ["O", 0.3643, 0.3796, 0.8516], ["O", 0.507, 0.7379, 0.5359], ["Ge", 0.3714, 0.2331, 0.8527], ["O", 0.9089, 0.549, 0.5679], ["O", 0.5538, 0.528, 0.686], ["Mg", 0.6615, 0.7776, 0.5295], ["Mg", 0.1291, 0.1181, 0.8499], ["O", 0.5707, 0.0929, 0.5894], ["Mg", 0.5211, 0.4845, 0.9376], ["Mg", 0.6336, 0.986, 0.728], ["O", 0.2045, 0.9197, 0.9486], ["O", 0.1103, 0.0687, 0.473], ["O", 0.1233, 0.6485, 0.9623], ["O", 0.8776, 0.9281, 0.4673], ["Mg", 0.9294, 0.3791, 0.5329], ["O", 0.3531, 0.5421, 0.9378], ["Mg", 0.0332, 0.3346, 0.9168], ["O", 0.4256, 0.3558, 0.7242], ["Mg", 0.3134, 0.858, 0.8421], ["Mg", 0.771, 0.2695, 0.9459], ["O", 0.4789, 0.3185, 0.952], ["O", 0.0202, 0.2639, 0.8622], ["O", 0.7314, 0.8712, 0.7588], ["O", 0.9669, 0.8435, 0.9549], ["O", 0.097, 0.9208, 0.5858], ["O", 0.6366, 0.9409, 0.527], ["Mg", 0.1962, 0.6379, 0.8395], ["Mg", 0.3195, 0.964, 0.696], ["O", 0.3379, 0.8011, 0.8944], ["O", 0.2058, 0.38, 0.7759], ["O", 0.5691, 0.1903, 0.6805], ["O", 0.1088, 0.7303, 0.669], ["O", 0.9976, 0.2155, 0.5363], ["Mg", 0.3822, 0.7981, 0.7694], ["Mg", 0.9807, 0.7008, 0.7939], ["Mg", 0.5275, 0.0534, 0.6465], ["O", 0.4232, 0.7961, 0.9669], ["O", 0.089, 0.4606, 0.5457], ["O", 0.1041, 0.7317, 0.8794], ["Mg", 0.5115, 0.0632, 0.8126], ["O", 0.6707, 0.0457, 0.8457], ["Mg", 0.4663, 0.5462, 0.7345], ["O", 0.1971, 0.3076, 0.6776], ["O", 0.7433, 0.6885, 0.4902], ["O", 0.7069, 0.9465, 0.6359], ["O", 0.727, 0.3734, 0.6724], ["O", 0.7735, 0.0581, 0.7032], ["O", 0.5945, 0.1114, 0.7643], ["Mg", 0.6484, 0.7292, 0.7638], ["O", 0.0357, 0.2172, 0.7198], ["O", 0.5568, 0.497, 0.4841], ["Mg", 0.0409, 0.3518, 0.6843], ["O", 0.6349, 0.6532, 0.8134], ["Mg", 0.0755, 0.8823, 0.6408], ["O", 0.1699, 0.0086, 0.6639], ["O", 0.3628, 0.1047, 0.6259], ["Mg", 0.548, 0.3589, 0.675], ["Ge", 0.2378, 0.6519, 0.6628], ["Mg", 0.259, 0.1615, 0.6659], ["Mg", 0.0344, 0.0718, 0.6946], ["O", 0.1589, 0.5016, 0.8712], ["Mg", 0.2635, 0.0041, 0.4905], ["Mg", 0.8463, 0.353, 0.8473], ["Mg", 0.1119, 0.8214, 0.7242], ["O", 0.9311, 0.2695, 0.9581], ["O", 0.7587, 0.9719, 0.9322], ["Ge", 0.8277, 0.0064, 0.6578], ["Mg", 0.2446, 0.1987, 0.9396], ["Mg", 0.0636, 0.5916, 0.9074], ["O", 0.764, 0.3436, 0.4978], ["O", 0.3093, 0.1183, 0.7236], ["Mg", 0.0537, 0.8761, 0.8596], ["Mg", 0.0544, 0.9881, 0.9424], ["O", 0.8235, 0.2718, 0.7424], ["O", 0.226, 0.094, 0.5403], ["Mg", 0.6777, 0.6701, 0.8687], ["O", 0.2679, 0.838, 0.4945], ["O", 0.7212, 0.4376, 0.945], ["O", 0.944, 0.3713, 0.7987], ["O", 0.373, 0.389, 0.454], ["Mg", 0.5006, 0.1469, 0.9312], ["Mg", 0.0615, 0.5105, 0.6003], ["O", 0.7634, 0.499, 0.8604], ["O", 0.9155, 0.1161, 0.6402], ["Mg", 0.8326, 0.8195, 0.9228], ["O", 0.2599, 0.8741, 0.7402], ["Mg", 0.4378, 0.7559, 0.5978], ["O", 0.493, 0.9496, 0.6932], ["O", 0.4088, 0.9395, 0.803], ["O", 0.9862, 0.4688, 0.7253], ["O", 0.8451, 0.0143, 0.5562], ["O", 0.016, 0.022, 0.8858], ["Mg", 0.202, 0.7704, 0.9269], ["Mg", 0.6526, 0.2213, 0.8593], ["Mg", 0.2835, 0.4367, 0.8991], ["O", 0.123, 0.1311, 0.789], ["Mg", 0.1918, 0.2367, 0.7436], ["O", 0.7592, 0.5069, 0.7545], ["Mg", 0.9052, 0.1341, 0.868], ["O", 0.3555, 0.4678, 0.5359], ["Mg", 0.7376, 0.1804, 0.7824], ["Ge", 0.1224, 0.1725, 0.5146], ["O", 0.9747, 0.468, 0.6472], ["Mg", 0.872, 0.8317, 0.7224], ["O", 0.7887, 0.238, 0.889], ["Mg", 0.4979, 0.5762, 0.5371], ["O", 0.4553, 0.5916, 0.594], ["O", 0.9429, 0.8497, 0.816], ["Mg", 0.1844, 0.8186, 0.5488], ["O", 0.3333, 0.8713, 0.5728], ["Mg", 0.3467, 0.4761, 0.5945], ["Mg", 0.8994, 0.1597, 0.5811], ["O", 0.5289, 0.9805, 0.9111], ["Mg", 0.4609, 0.224, 0.5984], ["O", 0.5002, 0.1833, 0.8724], ["O", 0.6482, 0.1106, 0.4722], ["Mg", 0.4679, 0.1871, 0.7304], ["O", 0.3429, 0.754, 0.6556], ["O", 0.7345, 0.5625, 0.6261], ["O", 0.5286, 0.268, 0.5418], ["O", 0.7887, 0.6621, 0.9178], ["Ge", 0.6604, 0.9608, 0.8907], ["Mg", 0.682, 0.3389, 0.5492], ["O", 0.3608, 0.0868, 0.9529], ["Mg", 0.6558, 0.4785, 0.8044], ["Mg", 0.4313, 0.6889, 0.9217], ["Mg", 0.2127, 0.4505, 0.5081], ["Mg", 0.7184, 0.5354, 0.6942], ["O", 0.1904, 0.3575, 0.9401], ["O", 0.1913, 0.2862, 0.4905], ["O", 0.7963, 0.6899, 0.6912]]}, "structure_after_r2scan": {"lattice_angstrom": [[11.782, 0.0, 0.0], [0.0, 11.782, 0.0], [0.0, 0.0, 33.299]], "sites_fractional": [["Ga", 0.993, 0.9946, 0.44], ["In", 0.2561, 0.2655, 0.4317], ["Ga", 0.0105, 0.5146, 0.4413], ["In", 0.2177, 0.7225, 0.4499], ["Ga", 0.5279, 0.0244, 0.4467], ["In", 0.7331, 0.246, 0.4459], ["Ga", 0.4815, 0.4802, 0.4359], ["In", 0.7906, 0.7765, 0.4416], ["As", 0.1046, 0.3789, 0.3946], ["As", 0.3929, 0.1215, 0.3985], ["As", 0.1125, 0.865, 0.3998], ["As", 0.3813, 0.6357, 0.402], ["As", 0.6156, 0.3695, 0.3951], ["As", 0.8845, 0.1358, 0.4005], ["As", 0.6179, 0.8758, 0.4032], ["As", 0.8952, 0.6338, 0.3956], ["Ga", 0.9965, 0.2493, 0.3524], ["In", 0.2493, 0.9953, 0.3554], ["Ga", 0.0037, 0.753, 0.3509], ["In", 0.2532, 0.5059, 0.3549], ["Ga", 0.4999, 0.2487, 0.3517], ["In", 0.7501, 0.0024, 0.3562], ["Ga", 0.5006, 0.7533, 0.3556], ["In", 0.7529, 0.5025, 0.3542], ["As", 0.1151, 0.125, 0.3096], ["As", 0.385, 0.375, 0.3096], ["As", 0.1151, 0.625, 0.3096], ["As", 0.385, 0.875, 0.3096], ["As", 0.6151, 0.125, 0.3096], ["As", 0.885, 0.375, 0.3096], ["As", 0.6151, 0.625, 0.3096], ["As", 0.885, 0.875, 0.3096], ["Ga", 0.0, 0.0, 0.2654], ["In", 0.25, 0.25, 0.2654], ["Ga", 0.0, 0.5, 0.2654], ["In", 0.25, 0.75, 0.2654], ["Ga", 0.5, 0.0, 0.2654], ["In", 0.75, 0.25, 0.2654], ["Ga", 0.5, 0.5, 0.2654], ["In", 0.75, 0.75, 0.2654], ["As", 0.1151, 0.375, 0.2211], ["As", 0.385, 0.125, 0.2211], ["As", 0.1151, 0.875, 0.2211], ["As", 0.385, 0.625, 0.2211], ["As", 0.6151, 0.375, 0.2211], ["As", 0.885, 0.125, 0.2211], ["As", 0.6151, 0.875, 0.2211], ["As", 0.885, 0.625, 0.2211], ["Ga", 0.0, 0.25, 0.1769], ["In", 0.25, 0.0, 0.1769], ["Ga", 0.0, 0.75, 0.1769], ["In", 0.25, 0.5, 0.1769], ["Ga", 0.5, 0.25, 0.1769], ["In", 0.75, 0.0, 0.1769], ["Ga", 0.5, 0.75, 0.1769], ["In", 0.75, 0.5, 0.1769], ["As", 0.1151, 0.125, 0.1327], ["As", 0.385, 0.375, 0.1327], ["As", 0.1151, 0.625, 0.1327], ["As", 0.385, 0.875, 0.1327], ["As", 0.6151, 0.125, 0.1327], ["As", 0.885, 0.375, 0.1327], ["As", 0.6151, 0.625, 0.1327], ["As", 0.885, 0.875, 0.1327], ["Ga", 0.0016, 0.9927, 0.0883], ["In", 0.2502, 0.2532, 0.0872], ["Ga", 0.0009, 0.4967, 0.0856], ["In", 0.2534, 0.7447, 0.0886], ["Ga", 0.5012, 0.9992, 0.0886], ["In", 0.7604, 0.2407, 0.0886], ["Ga", 0.4972, 0.4993, 0.0907], ["In", 0.7548, 0.7515, 0.086], ["As", 0.1145, 0.3734, 0.0399], ["As", 0.3966, 0.1309, 0.0459], ["As", 0.1222, 0.8732, 0.045], ["As", 0.3677, 0.5987, 0.0463], ["As", 0.6311, 0.3871, 0.0506], ["As", 0.881, 0.1052, 0.0417], ["As", 0.6114, 0.8721, 0.0415], ["As", 0.892, 0.6302, 0.0378], ["Ga", 0.013, 0.2205, 0.0008], ["In", 0.2507, 0.0105, 0.0016], ["Ga", 0.0273, 0.7473, 0.9943], ["In", 0.236, 0.4981, 0.986], ["Ga", 0.5275, 0.2649, 0.0068], ["In", 0.7175, 0.0185, 0.9929], ["Ga", 0.4909, 0.7225, 0.0086], ["In", 0.717, 0.5374, 0.0013], ["Mg", 0.3729, 0.3575, 0.7862], ["O", 0.1366, 0.5739, 0.4709], ["O", 0.5346, 0.5883, 0.8898], ["Mg", 0.424, 0.859, 0.5217], ["Mg", 0.6919, 0.9664, 0.5808], ["Mg", 0.2581, 0.9988, 0.7805], ["Mg", 0.47, 0.5895, 0.8327], ["O", 0.7594, 0.7427, 0.5771], ["O", 0.7158, 0.8376, 0.8711], ["Mg", 0.9609, 0.8815, 0.5541], ["O", 0.572, 0.6131, 0.9777], ["Mg", 0.728, 0.7515, 0.6396], ["O", 0.9159, 0.4976, 0.4842], ["Mg", 0.0099, 0.597, 0.5218], ["Mg", 0.7661, 0.0007, 0.5012], ["Mg", 0.0204, 0.9667, 0.7963], ["O", 0.6992, 0.3026, 0.8152], ["O", 0.3981, 0.1864, 0.808], ["O", 0.4886, 0.4762, 0.7897], ["O", 0.0866, 0.5664, 0.8015], ["Mg", 0.7895, 0.9118, 0.815], ["Mg", 0.9673, 0.1847, 0.7734], ["Mg", 0.8215, 0.3971, 0.6278], ["O", 0.2106, 0.5389, 0.6235], ["Mg", 0.3198, 0.3899, 0.6812], ["O", 0.6413, 0.174, 0.9751], ["O", 0.4217, 0.3557, 0.6325], ["Mg", 0.4828, 0.7675, 0.685], ["Ge", 0.8078, 0.5146, 0.9123], ["Mg", 0.9575, 0.6001, 0.691], ["O", 0.9424, 0.9142, 0.6661], ["O", 0.4321, 0.0111, 0.4914], ["Mg", 0.5597, 0.5726, 0.6332], ["Mg", 0.2562, 0.0018, 0.5926], ["O", 0.259, 0.5446, 0.7064], ["Mg", 0.547, 0.0891, 0.5307], ["O", 0.2589, 0.1748, 0.882], ["Ge", 0.8691, 0.393, 0.7533], ["O", 0.0414, 0.754, 0.53], ["O", 0.5658, 0.7391, 0.637], ["O", 0.9475, 0.4851, 0.9234], ["Mg", 0.1377, 0.4975, 0.7513], ["O", 0.9833, 0.6941, 0.7397], ["O", 0.1703, 0.9293, 0.8289], ["Mg", 0.4462, 0.3551, 0.5058], ["Ge", 0.7724, 0.5935, 0.5774], ["Mg", 0.0932, 0.3957, 0.8259], ["O", 0.871, 0.0757, 0.809], ["Mg", 0.7397, 0.205, 0.6888], ["O", 0.3327, 0.6838, 0.8191], ["O", 0.1167, 0.1202, 0.9757], ["O", 0.8184, 0.3133, 0.5769], ["Mg", 0.3808, 0.927, 0.9344], ["O", 0.0071, 0.9211, 0.7419], ["Mg", 0.7314, 0.5133, 0.489], ["O", 0.6768, 0.5153, 0.5473], ["O", 0.4946, 0.7035, 0.7397], ["O", 0.3556, 0.3816, 0.8528], ["O", 0.5027, 0.7267, 0.5353], ["Ge", 0.3755, 0.2357, 0.8574], ["O", 0.9106, 0.5515, 0.5695], ["O", 0.5533, 0.518, 0.6873], ["Mg", 0.6572, 0.7658, 0.5284], ["Mg", 0.1302, 0.1129, 0.852], ["O", 0.5708, 0.077, 0.5907], ["Mg", 0.5184, 0.4788, 0.9393], ["Mg", 0.6314, 0.9694, 0.728], ["O", 0.2046, 0.9135, 0.9498], ["O", 0.1064, 0.0605, 0.4734], ["O", 0.1279, 0.6473, 0.9663], ["O", 0.8759, 0.9214, 0.4672], ["Mg", 0.9269, 0.3729, 0.5309], ["O", 0.348, 0.545, 0.9383], ["Mg", 0.0345, 0.3411, 0.9175], ["O", 0.4257, 0.3416, 0.7249], ["Mg", 0.3099, 0.8406, 0.8444], ["Mg", 0.7696, 0.2679, 0.9465], ["O", 0.4716, 0.3234, 0.9602], ["O", 0.0156, 0.2602, 0.8645], ["O", 0.7292, 0.8549, 0.7609], ["O", 0.9626, 0.8383, 0.9553], ["O", 0.1009, 0.913, 0.5861], ["O", 0.634, 0.9303, 0.5267], ["Mg", 0.192, 0.6189, 0.8415], ["Mg", 0.3182, 0.9458, 0.6995], ["O", 0.3553, 0.8015, 0.8965], ["O", 0.2033, 0.3622, 0.7773], ["O", 0.5676, 0.1779, 0.6792], ["O", 0.1029, 0.7128, 0.6704], ["O", 0.9939, 0.2084, 0.5362], ["Mg", 0.3778, 0.7784, 0.7719], ["Mg", 0.9738, 0.6828, 0.7964], ["Mg", 0.5187, 0.0418, 0.6469], ["O", 0.4091, 0.7923, 0.9704], ["O", 0.0844, 0.4524, 0.5451], ["O", 0.1234, 0.7228, 0.8835], ["Mg", 0.5042, 0.0475, 0.8099], ["O", 0.6496, 0.0439, 0.8467], ["Mg", 0.4641, 0.5311, 0.7352], ["O", 0.1958, 0.2902, 0.6812], ["O", 0.7375, 0.6816, 0.4879], ["O", 0.7223, 0.9198, 0.635], ["O", 0.7251, 0.3632, 0.6732], ["O", 0.7685, 0.0395, 0.7044], ["O", 0.5894, 0.0952, 0.7632], ["Mg", 0.6411, 0.7171, 0.7663], ["O", 0.0325, 0.1867, 0.7187], ["O", 0.553, 0.4853, 0.4849], ["Mg", 0.0359, 0.3272, 0.6841], ["O", 0.6332, 0.6369, 0.815], ["Mg", 0.0878, 0.8687, 0.641], ["O", 0.1764, 0.9895, 0.6678], ["O", 0.3596, 0.0989, 0.6261], ["Mg", 0.5491, 0.3478, 0.6768], ["Ge", 0.2326, 0.635, 0.6636], ["Mg", 0.2549, 0.1433, 0.6683], ["Mg", 0.0387, 0.0314, 0.7011], ["O", 0.1428, 0.4863, 0.8752], ["Mg", 0.2631, 0.9992, 0.4892], ["Mg", 0.8437, 0.3387, 0.8467], ["Mg", 0.1092, 0.7958, 0.7282], ["O", 0.9311, 0.2641, 0.9577], ["O", 0.761, 0.9736, 0.9314], ["Ge", 0.8255, 0.0031, 0.6576], ["Mg", 0.2411, 0.196, 0.9418], ["Mg", 0.0657, 0.5919, 0.9122], ["O", 0.7637, 0.3385, 0.4959], ["O", 0.3091, 0.1014, 0.7272], ["Mg", 0.0573, 0.8617, 0.8647], ["Mg", 0.0548, 0.9816, 0.9439], ["O", 0.8203, 0.2539, 0.7413], ["O", 0.2236, 0.0865, 0.5396], ["Mg", 0.6749, 0.6637, 0.8695], ["O", 0.2687, 0.8337, 0.4943], ["O", 0.717, 0.4363, 0.9458], ["O", 0.9407, 0.3522, 0.7978], ["O", 0.3705, 0.3805, 0.4539], ["Mg", 0.4994, 0.1518, 0.9379], ["Mg", 0.0563, 0.4956, 0.6004], ["O", 0.779, 0.4899, 0.8617], ["O", 0.8593, 0.1358, 0.6374], ["Mg", 0.8277, 0.8172, 0.9228], ["O", 0.2566, 0.8527, 0.7422], ["Mg", 0.4351, 0.744, 0.5973], ["O", 0.4897, 0.9344, 0.6932], ["O", 0.4024, 0.9228, 0.8039], ["O", 0.9854, 0.4481, 0.7249], ["O", 0.8434, 0.0071, 0.5549], ["O", 0.018, 0.0147, 0.8872], ["Mg", 0.2238, 0.7598, 0.9317], ["Mg", 0.6466, 0.2149, 0.8599], ["Mg", 0.2774, 0.434, 0.9011], ["O", 0.1184, 0.1165, 0.7913], ["Mg", 0.1867, 0.2195, 0.7446], ["O", 0.7596, 0.4934, 0.7537], ["Mg", 0.9049, 0.127, 0.8716], ["O", 0.3512, 0.4545, 0.5361], ["Mg", 0.7301, 0.1677, 0.7817], ["Ge", 0.1186, 0.1648, 0.5144], ["O", 0.9721, 0.4455, 0.6468], ["Mg", 0.8712, 0.8184, 0.7243], ["O", 0.7837, 0.2291, 0.8899], ["Mg", 0.4933, 0.5651, 0.5367], ["O", 0.4499, 0.58, 0.5934], ["O", 0.9385, 0.8289, 0.8233], ["Mg", 0.1864, 0.8132, 0.5478], ["O", 0.3349, 0.8635, 0.5728], ["Mg", 0.3425, 0.4634, 0.5946], ["Mg", 0.883, 0.1584, 0.5786], ["O", 0.5326, 0.9858, 0.9186], ["Mg", 0.464, 0.2156, 0.6002], ["O", 0.5008, 0.2101, 0.8836], ["O", 0.647, 0.105, 0.4731], ["Mg", 0.4682, 0.1731, 0.7291], ["O", 0.3359, 0.7384, 0.6564], ["O", 0.7289, 0.5503, 0.6258], ["O", 0.5283, 0.2583, 0.5428], ["O", 0.782, 0.6599, 0.9182], ["Ge", 0.6543, 0.9621, 0.892], ["Mg", 0.6789, 0.3373, 0.5464], ["O", 0.3577, 0.0862, 0.956], ["Mg", 0.655, 0.4656, 0.8027], ["Mg", 0.4436, 0.6866, 0.9243], ["Mg", 0.2087, 0.4422, 0.508], ["Mg", 0.7187, 0.5258, 0.6934], ["O", 0.1906, 0.3549, 0.944], ["O", 0.1878, 0.2782, 0.4903], ["O", 0.8028, 0.6831, 0.6883]]}, "definitions": "The barrier for holes is the channel's valence edge less the insulator's, and that for electrons is the insulator's conduction edge less the channel's. By our own rule, the glass's valence edge passes over one filled level for every 20 anions, which in oxides usually puts it 0.2 to 0.7 eV under the highest, and with nitrogen can put it further. Its conduction edge passes over up to as many empty levels that are spread over fewer than ten atoms.", "run_times": ["r²SCAN and HSE06 on the channel's crystal in our DFT code (8 atoms): 279 s on 16 vCPUs (AMD EPYC).", "melt, quench and vibrations of the glass with PET-MAD, 6 runs (128 atoms): 1,660 to 3,538 s each on 4 vCPUs (AMD EPYC, Intel Xeon).", "r²SCAN relaxation of the glass in our DFT code, 6 runs (128 atoms): 88 to 801 s each on 16 vCPUs (AMD EPYC, Intel Xeon).", "levels of the glass in our DFT code, once with HSE06 and twice with dielectric-dependent PBE0, 6 runs (128 atoms): 299 to 597 s each on 16 vCPUs (AMD EPYC, Intel Xeon).", "melt and quench of the insulator on the channel with PET-MAD, 10 runs (276 atoms): 666 to 2,208 s each on 16 vCPUs (AMD EPYC, Intel Xeon).", "r²SCAN relaxation of the stack in our DFT code, 10 runs (276 atoms): 274 to 683 s each on 16 vCPUs (AMD EPYC, Intel Xeon)."]}